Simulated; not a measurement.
{"formula": "Ag2Pd(SO4)2", "space_group": "P-1", "property": "refractive index and optical absorption", "method": {"name": "r²SCAN by independent particles, moved to HSE06's gap, without excitons, local fields, phonons or spin–orbit coupling", "program": "dft", "known_error": "In our tests on 54 crystals with direct gaps over 1.2 eV, it missed the refractive index measured below the gap by 3% on average, while Abbe numbers were about a quarter too high, and absorption near the edge was often only half the measured."}, "notes": ["If this gap lies between the filled and the empty d levels of Pd, excitations within that shell can absorb light far below it.", "The onsets share the error of HSE06's gap. We have no test on such crystals, and in our tests on nine compounds of Pd, Pt or Ir without moments, none an oxide, fluoride or chloride, HSE06 missed the measured gap by 0.3 eV on average, either way.", "Coordinates of k are in the reciprocal axes of the conventional cell.", "The remaining notes are on the crystal's structure and ground state.", "r²SCAN puts Cu's and Ag's filled d levels too high, so such a compound's gap is typically 0.8 to 1.5 eV too narrow, and can close."], "values": {"refractive_index_at_long_wavelengths": 1.84, "electronic_permittivity": 3.4, "refractive_index_at_589_nm": 1.91, "refractive_index_at_589_nm_by_polarisation": {"at 23° from c": 1.74, "at 23° from b": 1.93, "at 44° from a": 2.06}, "birefringence_at_long_wavelengths": 0.237, "birefringence_at_589_nm": 0.32, "abbe_number": 13, "onset_of_direct_absorption_at_1_per_μm_eV": 3.34, "onset_above_band_gap_eV": 0.12, "onset_of_direct_absorption_at_10_per_μm_eV": 3.45, "direct_absorption_at_589_nm_per_μm": 0, "efficiency_of_an_ideal_solar_cell_0.5_μm_thick_by_direct_absorption_percent": 2.0}, "structure": {"cell": {"a": 4.804, "b": 6.23, "c": 6.906, "alpha": 75.17, "beta": 83.06, "gamma": 67.78}, "sites": [["Ag", "2i", 0.3355, 0.2907, 0.2975], ["Pd", "1a", 0, 0, 0], ["S", "2i", 0.3825, 0.3004, 0.7842], ["O", "2i", 0.2175, 0.549, 0.6911], ["O", "2i", 0.2296, 0.2196, 0.9794], ["O", "2i", 0.32, 0.7069, 0.1554], ["O", "2i", 0.4257, 0.1389, 0.653]], "relaxed_in": "r²SCAN", "starting_structure": "a guess, made by putting other elements into another crystal's structure, and relaxing or resizing it with learned potentials"}, "ground_state": {"method": "r²SCAN", "program": "dft", "energy_above_hull_meV_per_atom": 0, "magnetic_order": "none"}, "notes_on_the_results": {"notes": ["Every transition is moved up by 1.52 eV, which makes the least direct gap 3.32 eV, as in HSE06. The band gap in HSE06 is 3.23 eV, and without phonons nothing is absorbed between the two.", "The transition across r²SCAN's least direct gap, at a point near k = (0.29, 0.51, 0.47), is weak: its Kane energy 2|p|²/m is 0.02 eV, as a mean over polarisations. No transition at that point up to 3.0 eV higher has a mean Kane energy of 1 eV.", "Some polarisation reaches 1 per μm at 3.32 eV, and at 3.42 eV all of them do, a spread of 0.10 eV. The first polarisation lies at 40° from c and the last at 41° from c, 80° apart.", "Up to 10 eV, the mean ε₂, smoothed, has peaks of 4.2 at 3.7 eV, 1.8 at 6.0 eV and 2.2 at 7.2 eV."]}, "run_times": {"this_property": ["HSE06 single point with band energies (13 atoms, 60 k-points, bands at 9 k-points): 29 s on 16 vCPUs (AMD EPYC).", "r²SCAN single point with independent-particle optics, 2 runs (13 atoms, 96 k-points): 20 s (1 k-point for the optics, 25 empty bands) and 18 min (45 empty bands) on 4 vCPUs (AMD EPYC).", "Together these used 80 vCPU-minutes."]}}